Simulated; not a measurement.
{"formula": "Sc3CoNi2", "space_group": "P4/mmm", "property": "magnetocrystalline anisotropy and orbital moments", "method": {"name": "r²SCAN with spin–orbit coupling, in the projected form, by second variation, summed by tetrahedra", "program": "dft", "known_error": "On 20 ferromagnetic metals in our tests, given their measured structures and orders, it had the measured easy direction for 16 and the anisotropy constant within a factor of two for 10, but another order can reverse its sign. r²SCAN has no unique form for spins that can tilt. On 60 random magnets with small cells, in the DFT code but with smearing, older PAW data and coarser k-meshes, the spin–orbit part in its multicollinear form, which we trust less, differed from the projected form's by a median of 21%, and had the other sign for 6. In the projected form, second variation came within 10% of self-consistent runs for 56 of the 58 of those that had both."}, "notes": ["The anisotropy is for 0 K, and includes the dipolar energy. We haven't tested the orbital moments against measurements.", "An element's sites are numbered as they come in the structure.", "The remaining notes are on the crystal's structure and ground state.", "r²SCAN puts the magnetic metals Cr, Fe and Co too low in energy beside many of their compounds, so one that has been made can seem unstable, most of all where that element is among its competing phases.", "r²SCAN can give a metal moments that are too large, or that the real one lacks, and can choose the wrong order."], "structure": {"cell": {"a": 3.166, "c": 9.345}, "sites": [["Sc", "1a", 0, 0, 0], ["Sc", "2g", 0, 0, 0.3345], ["Co", "1d", 0.5, 0.5, 0.5], ["Ni", "2h", 0.5, 0.5, 0.1633]], "relaxed_in": "r²SCAN", "starting_structure": "a calculated one from the Alexandria database"}, "values": {"anisotropy_constant_MJ_per_m3": -0.05, "anisotropy_energy_meV_per_magnetic_atom": -0.029, "easy_plane_at_right_angles_to": "c", "direction_is_clear_of_the_k_point_error": true, "spin_magnetisation_T": 0.12, "orbital_moments_μB": {"spins along c": {"Sc1": -0.002, "Sc2": -0.006, "Co": 0.044, "Ni": 0.01}, "spins along a": {"Sc1": -0.002, "Sc2": -0.006, "Co": 0.047, "Ni": 0.018}}}, "ground_state": {"method": "r²SCAN", "program": "dft", "energy_above_hull_meV_per_atom": 4, "magnetic_order": "ferromagnetic"}, "notes_on_the_results": {"notes": ["Spin–orbit coupling is added to the collinear state by second variation. In r²SCAN the spin moments within atomic spheres are Sc2 −0.17, Co 1.35, Ni 0.26 μB.", "The spins lie in the plane at right angles to c. Along c they cost 0.0294 meV per magnetic atom more, so K = −0.050 MJ/m³, to within about 0.003 from the k-points and how they are summed.", "In meV per magnetic atom, the energy along a less that along c is made of −0.0251 from spin–orbit coupling in second variation with smearing, −0.0010 from removing the smearing and −0.0033 from the dipolar fields between the atoms (without a sample's shape). Half the change in each element's spin–orbit energy is Sc +0.0022, Co −0.0411, Ni +0.0140. That splits what two elements cause together equally between them, and would add up to the first part if second order were exact.", "Orbital moments are means over a site's atoms, projected on orthogonalised (Löwdin) atomic orbitals, in second variation, and positive where parallel to the atom's spin.", "The anisotropy field 2|K|/M would be 1.04 T, but no field, magnetic hardness or energy product is given as a value where μ₀M is under 0.2 T.", "The dipolar part is summed over the spin density of the run without spin–orbit coupling. It leaves out each atom's field on itself, taking an atom to be all the points that lie nearest to it. With touching spheres as the atoms, it would be −0.0026 meV per magnetic atom, in place of −0.0033.", "In its projected form, r²SCAN sees the spin density only along the direction that is being tested, so a tilt of the spins away from that direction has no exchange field.", "The finest k-mesh has 3,456 points. The directions' energies are summed on it by tetrahedra, which have no smearing but converge more slowly with the k-mesh. The density, the spin and orbital moments and the elements' shares have a Gaussian smearing of 0.1 eV. The PAW data and the cutoff, of 561 eV, are the defaults of the DFT code."]}, "run_times": {"this_property": ["r²SCAN single point (6 atoms, 432 k-points, spin-polarised): 32 s on 4 vCPUs (Intel Xeon).", "NumPy and SciPy, dipolar sum over the spin density: 5 s on 4 vCPUs (Intel Xeon).", "r²SCAN single point with force-theorem magnetic anisotropy, continued from the converged state (6 atoms, 432 k-points, 3,456-point k-mesh for the non-self-consistent bands, spin-polarised): 3.4 min on 4 vCPUs (Intel Xeon).", "Together these used 16 vCPU-minutes."]}}